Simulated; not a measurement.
{"formula": "Mg11Ni4Ga9", "space_group": "Cmmm", "property": "Bader charges", "method": {"name": "r²SCAN, with Bader's analysis of the density", "program": "our DFT code", "known_error": "In our tests on over 100 crystals, our DFT code's and VASP's mean charges of an element differed by 0.01 e in the median, and by about 0.3 e at most, in perchlorates, where our DFT code's match a calculation with all the electrons."}, "notes": ["Sites are numbered by element in the order of the structure's list, and are given only where an element's atoms differ by 0.05 e or more.", "A Bader charge is not an oxidation state: in a salt it's usually smaller, and in an alloy it also counts how the atoms share the space.", "Our own script averages the atoms' charges, and gives any maximum of the density on a bond between two like atoms of a non-metal or metalloid to those atoms.", "Electrons between the atoms, as in an electride, count as an atom's unless the density has a maximum there."], "structure": {"cell": {"a": 11.693, "b": 17.553, "c": 3.996}, "sites": [["Mg", "2a", 0, 0, 0], ["Mg", "4g", 0.3003, 0, 0], ["Mg", "4i", 0, 0.174, 0], ["Mg", "4i", 0, 0.3709, 0], ["Mg", "8p", 0.2499, 0.1659, 0], ["Ni", "8q", 0.1449, 0.4062, 0.5], ["Ga", "2c", 0.5, 0, 0.5], ["Ga", "8q", 0.1169, 0.2662, 0.5], ["Ga", "8q", 0.1425, 0.0779, 0.5]], "relaxed_in": "r²SCAN", "starting_structure": "a calculated one from the Alexandria database"}, "values": {"mean_charges_e": {"Mg": 1.52, "Ni": -1.61, "Ga": -1.15}, "charges_of_unlike_sites_e": {"Mg1": 1.51, "Mg2": 1.55, "Mg3": 1.46, "Mg4": 1.55, "Mg5": 1.53, "Ga1": -0.44, "Ga2": -1.26, "Ga3": -1.21}, "mean_basin_volumes_Å3": {"Mg": 6.5, "Ni": 22.8, "Ga": 27.4}}, "ground_state": {"method": "r²SCAN", "program": "our DFT code", "energy_above_hull_meV_per_atom": 92, "magnetic_order": "none"}, "run_times": {"this_property": ["Our DFT code, r²SCAN single point with Bader charges (24 atoms, 216 k-points): 56 s on 16 vCPUs (Intel Xeon)."]}}